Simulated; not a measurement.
{"formula": "TiFe", "space_group": "Pm-3m", "property": "relaxed structure and ground state", "method": {"name": "vdW-DF-cx", "program": "VASP 6.6.1", "in_general": "The crystal is relaxed with density functional theory in VASP, a plane-wave PAW code, using vdW-DF-cx, a nonlocal van der Waals functional, with spin. DFT starts from a learned potential's guess (PET-MAD or PET-OMat) where that lies near the starting structure, and from the starting structure too where the guess goes far. A few collinear magnetic orders are tried wherever a moment survives, and the relaxation keeps the starting symmetry unless such an order lowers it. All this is at 0 K, for perfectly ordered crystals, without zero-point energy, spin–orbit coupling or a Hubbard U. VASP gives the energies, forces and stresses, and our own optimiser moves the atoms and the cell, with the stress corrected for the finite cutoff."}, "structure": {"cell": {"a": 2.919}, "sites": [["Ti", "1a", 0, 0, 0], ["Fe", "1b", 0.5, 0.5, 0.5]], "relaxed_in": "vdW-DF-cx", "starting_structure": "a measured one from the Crystallography Open Database", "before_relaxation": {"space_group": "Pm-3m", "cell": {"a": 2.976}, "sites": [["Ti", "1a", 0, 0, 0], ["Fe", "1b", 0.5, 0.5, 0.5]]}}, "values": {"volume_Å3_per_atom": 12.44, "density_g_per_cm3": 6.92, "formation_energy_eV_per_atom": -0.469, "band_gap_eV": 0.0, "magnetic_order": "none"}, "measured": ["Measured at an unlisted temperature: a = 2.976 Å (Ray et al., Metallurgical Transactions 3, 627, 1972; COD 1522778). The relaxed volume is 5.6% smaller."], "notes_on_the_results": {"notes": ["Relaxed TiFe: space group Pm-3m, 2 atoms in the primitive cell, 12.44 Å³ per atom, 6.92 g/cm³", "Neighbours: Ti has 8 Fe at 2.53 Å and 6 Ti at 2.92 Å. Fe has 8 Ti at 2.53 Å and 6 Fe at 2.92 Å.", "Formation energy: −0.469 eV per atom, from ω-Ti (space group P6/mmm; vdW-DF-cx puts this form 14 meV per atom lower than hcp Ti) and ferromagnetic bcc Fe (space group Im-3m).", "Magnetism: no moments. No lower state came from starting with parallel or opposed spins.", "Band gap (vdW-DF-cx): none, so it is a metal. Its electrons could fill whole bands, but these overlap the next by at least 1.04 eV. The density of states at the Fermi level, averaged over about 0.1 eV, is 0.24 per eV per atom."]}, "run_times": {"this_calculation": ["VASP, vdW-DF-cx single point, 15 runs (light settings): from 15 s (2 atoms, 2,048 k-points) to 2.6 min (8 atoms, 512 k-points, spin-polarised) on 16 vCPUs, summing to 12 min.", "The learned potential PET-OMat, finite-difference Hessian to precondition DFT's relaxation, 2 runs (2 atoms): 8 to 10 s each on 4 vCPUs (AMD EPYC).", "VASP, vdW-DF-cx relaxation, 2 runs (2 atoms, 3 steps): 55 s (2,048 k-points) and 68 s (4,394 k-points) on 16 vCPUs (AMD EPYC).", "VASP, vdW-DF-cx single point with band energies (2 atoms, 2,048 k-points, bands at 176 k-points): 36 s on 16 vCPUs (AMD EPYC).", "Together these used 3.9 vCPU-hours."]}}